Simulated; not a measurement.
{"formula": "V2SiO4", "space_group": "Pnma", "property": "electric field gradients and quadrupole couplings", "method": {"name": "r²SCAN+U (U = 1 eV on V)", "program": "dft", "known_error": "In our tests on 74 crystals, none a known magnet or with a U, 83 quadrupole couplings lay typically 10% from the measured ones, but small ones can be far off, and in four salts with nearly degenerate d orbitals Fe's Mössbauer splittings were mostly 1.6 to 3 times too large."}, "notes": ["The gradients are for atoms at rest. Vzz is the tensor's principal value of largest size. A coupling is the size of eQVzz/h, for the isotope's tabulated quadrupole moment Q (Stone, IAEA, INDC(NDS)-0833, 2021). A site's number counts its element's sites in the structure's order.", "The gradients are those of the magnetic state, whose order, uneven filling of the orbitals or slight distortion can give a site a gradient or an asymmetry that the structure's symmetry forbids. Where it makes a site's atoms differ, the largest is given. An NQR line leaves out the hyperfine field of that order, which would split it.", "The remaining notes are on the crystal's structure and ground state.", "A non-collinear magnetic order, of which none was calculated, may be lower.", "In our tests on oxides, the gap in r²SCAN with a U missed measured ones by 0.5 eV on average, and was about as often too wide as too narrow.", "r²SCAN+U can choose the wrong magnetic order, or give one to a crystal that really has none."], "caution": "Some of these results are doubtful; see the notes after them.", "values": {"sites": {"V1": {"Vzz_1e21_V_per_m2": 1.44, "asymmetry": 0.71, "Vzz_axis": "at 65° to its shortest bond (to O)", "isotope": "51V", "quadrupole_coupling_size_MHz": 1.82, "highest_NQR_line_MHz": 0.368}, "V2": {"Vzz_1e21_V_per_m2": 0.99, "asymmetry": 0.9, "Vzz_axis": "at 72° to its shortest bond (to O)", "isotope": "51V", "quadrupole_coupling_size_MHz": 1.25, "highest_NQR_line_MHz": 0.244}, "Si": {"Vzz_1e21_V_per_m2": -1.8, "asymmetry": 0.53}, "O1": {"Vzz_1e21_V_per_m2": 3.35, "asymmetry": 0.57, "isotope": "17O", "quadrupole_coupling_size_MHz": 2.08, "highest_NQR_line_MHz": 0.589}, "O2": {"Vzz_1e21_V_per_m2": 4.56, "asymmetry": 0.14, "isotope": "17O", "quadrupole_coupling_size_MHz": 2.82, "highest_NQR_line_MHz": 0.843}, "O3": {"Vzz_1e21_V_per_m2": 3.49, "asymmetry": 0.28, "isotope": "17O", "quadrupole_coupling_size_MHz": 2.16, "highest_NQR_line_MHz": 0.637}}}, "structure": {"cell": {"a": 10.484, "b": 6.076, "c": 4.862}, "sites": [["V", "4a", 0, 0, 0], ["V", "4c", 0.2274, 0.25, 0.494], ["Si", "4c", 0.4053, 0.25, 0.9281], ["O", "4c", 0.05, 0.25, 0.7066], ["O", "4c", 0.405, 0.25, 0.2605], ["O", "8d", 0.1614, 0.5362, 0.2786]], "relaxed_in": "r²SCAN+U (U = 1 eV on V)", "starting_structure": "a calculated one from the Alexandria database"}, "ground_state": {"method": "r²SCAN+U", "program": "dft", "energy_above_hull_meV_per_atom": 27, "magnetic_order": "antiferromagnetic", "kind_of_order_is_decided_in_this_method": false}, "notes_on_the_results": {"notes": ["By Löwdin's projections, V1's d orbitals hold 3.60 electrons, and dxy + dx²−y² − (dxz + dyz)/2 − dz² is −0.10, with z along the axis of Vzz; V2's d orbitals hold 3.54 electrons, and dxy + dx²−y² − (dxz + dyz)/2 − dz² is −0.07, with z along the axis of Vzz. These counts move charge from anions to cations, so they compare only between sites with like neighbours, and to about 0.03 electron. A positive imbalance makes Vzz more positive, but uneven p orbitals, which aren't counted, often outweigh it.", "Where the asymmetry is near 1, Vzz's sign and axis say little.", "The remaining notes are on the crystal's structure and ground state.", "The crystal lies 27 meV per atom above another structure of this formula, one from the Materials Project in space group Fd-3m.", "The magnetic order is undecided, since the lowest states are too close to rank with confidence.", "In its magnetic order, a distortion shifts atoms by up to 0.04 Å, which is averaged out in the structure that is given."]}, "run_times": {"this_property": ["r²SCAN+U single point with electric field gradients (28 atoms, 120 k-points, spin-polarised): 56 s on 16 vCPUs (AMD EPYC).", "r²SCAN+U single point (28 atoms, 120 k-points, spin-polarised): 66 s on 16 vCPUs (AMD EPYC).", "Together these used 33 vCPU-minutes."]}}